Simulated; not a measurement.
{"series": "HBr splitting across the bonds of amorphous GeS₂", "what_changes": "the bond", "about": "These values are gathered from the members' own records, and the series may have further members that aren't given here. A pair of members is compared in the methods that have both. The methods disagree on it if two put it in opposite orders, each by more than any stated margin, and it's otherwise too close to tell if one is within that margin. Signs are counted likewise. A percentage is null where the mean size is within the margin. Agreement between methods doesn't show that they're right.", "quantities": [{"quantity": "the lowest top over the free gas, in eV", "methods_and_checks": ["Plane-wave PAW DFT in VASP 6.6.1, at Γ, in periodic amorphous cells with no surface, which a learned potential quenched or annealed and DFT relaxed. The learned potential PET-MAD searched the bonds, and r²SCAN+rVV10 repeated a few. The other methods are single points at its structures. A molecule H–Y splits across a bond M–X, to give M–Y and X–H. It reacts, with no second one to help it, and energies have no zero-point term. A top is a path's highest saddle, and its barrier counts from the lowest minimum found before it, inside the film. A lowest value is among the few bonds that DFT repeated, and a typical one is a mean over about three near the potential's median. Energies over the free gas include the strain of making room in a cell of fixed volume, which a surface would spare, and which can outweigh the bonds' own energies in a dense film or for a large molecule. At a metal, Y usually ends among several cations, of which M is only one and needn't be the nearest, so a film's different bonds can give much the same products. In a silicate X may have no second Si, so that the reaction there cuts no bridge between two Si. These reactions missed our thin check against measurements: the lowest energies of reaction were about 1.1 eV (530%) too low, the measured ones lay between our lowest and typical ones, and one of three orders was wrong. In small molecules all four functionals put such tops about 0.2 eV (15%) under CCSD(T)'s, so their agreement doesn't bound the error. A typical value is also unsure by about 0.2 eV (11 to 27%), from the choice of bonds. In films with a metal, a harder search moved values by up to 0.4 eV (about half their size), and a large molecule's typical ones by far more."], "members": [{"member": "Ge–S", "note": "Of the 6 bonds studied, the molecule splits at another bond first at 1.", "r²SCAN+rVV10": -0.17, "r²SCAN": 0.16, "rev-vdW-DF2": -0.16, "PBE0-D3(BJ)": -0.24}, {"member": "S–S", "r²SCAN+rVV10": 0.59, "r²SCAN": 0.9, "rev-vdW-DF2": 0.46, "PBE0-D3(BJ)": 0.75}], "agreement": {"margin": 0.1, "all methods": {"on_each_member's_sign": {"agree": 1, "disagree": 1}, "on_each_pair's_order": {"agree": 1, "disagree": 0}}, "r²SCAN against r²SCAN+rVV10": {"on_each_member's_sign": {"agree": 1, "disagree": 1}, "on_each_pair's_order": {"agree": 1, "disagree": 0}, "mean_difference": 0.32, "mean_absolute_difference_as_percent_of_the_mean_size": 84.2, "mean_absolute_difference_in_changes_between_members_as_percent_of_their_mean_size": 2.6}, "rev-vdW-DF2 against r²SCAN+rVV10": {"on_each_member's_sign": {"agree": 2, "disagree": 0}, "on_each_pair's_order": {"agree": 1, "disagree": 0}, "mean_difference": -0.06, "mean_absolute_difference_as_percent_of_the_mean_size": 18.4, "mean_absolute_difference_in_changes_between_members_as_percent_of_their_mean_size": 18.4}, "PBE0-D3(BJ) against r²SCAN+rVV10": {"on_each_member's_sign": {"agree": 2, "disagree": 0}, "on_each_pair's_order": {"agree": 1, "disagree": 0}, "mean_difference": 0.045, "mean_absolute_difference_as_percent_of_the_mean_size": 30.3, "mean_absolute_difference_in_changes_between_members_as_percent_of_their_mean_size": 30.3}}}, {"quantity": "the barrier at the bond with the lowest top, in eV", "methods_and_checks": ["Plane-wave PAW DFT in VASP 6.6.1, at Γ, in periodic amorphous cells with no surface, which a learned potential quenched or annealed and DFT relaxed. The learned potential PET-MAD searched the bonds, and r²SCAN+rVV10 repeated a few. The other methods are single points at its structures. A molecule H–Y splits across a bond M–X, to give M–Y and X–H. It reacts, with no second one to help it, and energies have no zero-point term. A top is a path's highest saddle, and its barrier counts from the lowest minimum found before it, inside the film. A lowest value is among the few bonds that DFT repeated, and a typical one is a mean over about three near the potential's median. Energies over the free gas include the strain of making room in a cell of fixed volume, which a surface would spare, and which can outweigh the bonds' own energies in a dense film or for a large molecule. At a metal, Y usually ends among several cations, of which M is only one and needn't be the nearest, so a film's different bonds can give much the same products. In a silicate X may have no second Si, so that the reaction there cuts no bridge between two Si. These reactions missed our thin check against measurements: the lowest energies of reaction were about 1.1 eV (530%) too low, the measured ones lay between our lowest and typical ones, and one of three orders was wrong. In small molecules all four functionals put such tops about 0.2 eV (15%) under CCSD(T)'s, so their agreement doesn't bound the error. A typical value is also unsure by about 0.2 eV (11 to 27%), from the choice of bonds. In films with a metal, a harder search moved values by up to 0.4 eV (about half their size), and a large molecule's typical ones by far more."], "members": [{"member": "Ge–S", "note": "Of the 6 bonds studied, the molecule splits at another bond first at 1.", "r²SCAN+rVV10": 0.03, "r²SCAN": 0.03, "rev-vdW-DF2": 0.03, "PBE0-D3(BJ)": 0.01}, {"member": "S–S", "r²SCAN+rVV10": 1.05, "r²SCAN": 1.06, "rev-vdW-DF2": 0.94, "PBE0-D3(BJ)": 1.26}], "agreement": {"margin": 0.1, "all methods": {"on_each_member's_sign": {"agree": 1, "disagree": 0, "too_close_to_tell": 1}, "on_each_pair's_order": {"agree": 1, "disagree": 0}}, "r²SCAN against r²SCAN+rVV10": {"on_each_member's_sign": {"agree": 1, "disagree": 0, "too_close_to_tell": 1}, "on_each_pair's_order": {"agree": 1, "disagree": 0}, "mean_difference": 0.005, "mean_absolute_difference_as_percent_of_the_mean_size": 0.9, "mean_absolute_difference_in_changes_between_members_as_percent_of_their_mean_size": 1.0}, "rev-vdW-DF2 against r²SCAN+rVV10": {"on_each_member's_sign": {"agree": 1, "disagree": 0, "too_close_to_tell": 1}, "on_each_pair's_order": {"agree": 1, "disagree": 0}, "mean_difference": -0.055, "mean_absolute_difference_as_percent_of_the_mean_size": 10.2, "mean_absolute_difference_in_changes_between_members_as_percent_of_their_mean_size": 10.8}, "PBE0-D3(BJ) against r²SCAN+rVV10": {"on_each_member's_sign": {"agree": 1, "disagree": 0, "too_close_to_tell": 1}, "on_each_pair's_order": {"agree": 1, "disagree": 0}, "mean_difference": 0.095, "mean_absolute_difference_as_percent_of_the_mean_size": 21.3, "mean_absolute_difference_in_changes_between_members_as_percent_of_their_mean_size": 22.5}}}, {"quantity": "the lowest energy of reaction, in eV", "methods_and_checks": ["Plane-wave PAW DFT in VASP 6.6.1, at Γ, in periodic amorphous cells with no surface, which a learned potential quenched or annealed and DFT relaxed. The learned potential PET-MAD searched the bonds, and r²SCAN+rVV10 repeated a few. The other methods are single points at its structures. A molecule H–Y splits across a bond M–X, to give M–Y and X–H. It reacts, with no second one to help it, and energies have no zero-point term. A top is a path's highest saddle, and its barrier counts from the lowest minimum found before it, inside the film. A lowest value is among the few bonds that DFT repeated, and a typical one is a mean over about three near the potential's median. Energies over the free gas include the strain of making room in a cell of fixed volume, which a surface would spare, and which can outweigh the bonds' own energies in a dense film or for a large molecule. At a metal, Y usually ends among several cations, of which M is only one and needn't be the nearest, so a film's different bonds can give much the same products. In a silicate X may have no second Si, so that the reaction there cuts no bridge between two Si. These reactions missed our thin check against measurements: the lowest energies of reaction were about 1.1 eV (530%) too low, the measured ones lay between our lowest and typical ones, and one of three orders was wrong. In small molecules all four functionals put such tops about 0.2 eV (15%) under CCSD(T)'s, so their agreement doesn't bound the error. A typical value is also unsure by about 0.2 eV (11 to 27%), from the choice of bonds. In films with a metal, a harder search moved values by up to 0.4 eV (about half their size), and a large molecule's typical ones by far more."], "members": [{"member": "Ge–S", "note": "M and X stay bonded.", "r²SCAN+rVV10": -1.09, "r²SCAN": -0.79, "rev-vdW-DF2": -1.02, "PBE0-D3(BJ)": -1.17}, {"member": "S–S", "r²SCAN+rVV10": -0.63, "r²SCAN": -0.38, "rev-vdW-DF2": -0.61, "PBE0-D3(BJ)": -0.72}], "agreement": {"margin": 0.1, "all methods": {"on_each_member's_sign": {"agree": 2, "disagree": 0}, "on_each_pair's_order": {"agree": 1, "disagree": 0}}, "r²SCAN against r²SCAN+rVV10": {"on_each_member's_sign": {"agree": 2, "disagree": 0}, "on_each_pair's_order": {"agree": 1, "disagree": 0}, "mean_difference": 0.275, "mean_absolute_difference_as_percent_of_the_mean_size": 32.0, "mean_absolute_difference_in_changes_between_members_as_percent_of_their_mean_size": 10.9}, "rev-vdW-DF2 against r²SCAN+rVV10": {"on_each_member's_sign": {"agree": 2, "disagree": 0}, "on_each_pair's_order": {"agree": 1, "disagree": 0}, "mean_difference": 0.045, "mean_absolute_difference_as_percent_of_the_mean_size": 5.2, "mean_absolute_difference_in_changes_between_members_as_percent_of_their_mean_size": 10.9}, "PBE0-D3(BJ) against r²SCAN+rVV10": {"on_each_member's_sign": {"agree": 2, "disagree": 0}, "on_each_pair's_order": {"agree": 1, "disagree": 0}, "mean_difference": -0.085, "mean_absolute_difference_as_percent_of_the_mean_size": 9.9, "mean_absolute_difference_in_changes_between_members_as_percent_of_their_mean_size": 2.2}}}, {"quantity": "a typical top over the free gas, in eV", "methods_and_checks": ["Plane-wave PAW DFT in VASP 6.6.1, at Γ, in periodic amorphous cells with no surface, which a learned potential quenched or annealed and DFT relaxed. The learned potential PET-MAD searched the bonds, and r²SCAN+rVV10 repeated a few. The other methods are single points at its structures. A molecule H–Y splits across a bond M–X, to give M–Y and X–H. It reacts, with no second one to help it, and energies have no zero-point term. A top is a path's highest saddle, and its barrier counts from the lowest minimum found before it, inside the film. A lowest value is among the few bonds that DFT repeated, and a typical one is a mean over about three near the potential's median. Energies over the free gas include the strain of making room in a cell of fixed volume, which a surface would spare, and which can outweigh the bonds' own energies in a dense film or for a large molecule. At a metal, Y usually ends among several cations, of which M is only one and needn't be the nearest, so a film's different bonds can give much the same products. In a silicate X may have no second Si, so that the reaction there cuts no bridge between two Si. These reactions missed our thin check against measurements: the lowest energies of reaction were about 1.1 eV (530%) too low, the measured ones lay between our lowest and typical ones, and one of three orders was wrong. In small molecules all four functionals put such tops about 0.2 eV (15%) under CCSD(T)'s, so their agreement doesn't bound the error. A typical value is also unsure by about 0.2 eV (11 to 27%), from the choice of bonds. In films with a metal, a harder search moved values by up to 0.4 eV (about half their size), and a large molecule's typical ones by far more."], "members": [{"member": "Ge–S", "note": "It's over 3 bonds.", "r²SCAN+rVV10": 0.83, "r²SCAN": 1.15, "rev-vdW-DF2": 0.69, "PBE0-D3(BJ)": 0.83}, {"member": "S–S", "note": "It's over 3 bonds. The potential found a path of this reaction's own at only 14 of 26 random bonds. A doubt at one of them: The path's stretches weren't all joined by saddles' own descents, so it may have a further hump.", "r²SCAN+rVV10": 1.25, "r²SCAN": 1.53, "rev-vdW-DF2": 1.0, "PBE0-D3(BJ)": 1.39}], "agreement": {"margin": 0.1, "all methods": {"on_each_member's_sign": {"agree": 2, "disagree": 0}, "on_each_pair's_order": {"agree": 1, "disagree": 0}}, "r²SCAN against r²SCAN+rVV10": {"on_each_member's_sign": {"agree": 2, "disagree": 0}, "on_each_pair's_order": {"agree": 1, "disagree": 0}, "mean_difference": 0.3, "mean_absolute_difference_as_percent_of_the_mean_size": 28.8, "mean_absolute_difference_in_changes_between_members_as_percent_of_their_mean_size": 9.5}, "rev-vdW-DF2 against r²SCAN+rVV10": {"on_each_member's_sign": {"agree": 2, "disagree": 0}, "on_each_pair's_order": {"agree": 1, "disagree": 0}, "mean_difference": -0.195, "mean_absolute_difference_as_percent_of_the_mean_size": 18.8, "mean_absolute_difference_in_changes_between_members_as_percent_of_their_mean_size": 26.2}, "PBE0-D3(BJ) against r²SCAN+rVV10": {"on_each_member's_sign": {"agree": 2, "disagree": 0}, "on_each_pair's_order": {"agree": 1, "disagree": 0}, "mean_difference": 0.07, "mean_absolute_difference_as_percent_of_the_mean_size": 6.7, "mean_absolute_difference_in_changes_between_members_as_percent_of_their_mean_size": 33.3}}}, {"quantity": "a typical barrier, in eV", "methods_and_checks": ["Plane-wave PAW DFT in VASP 6.6.1, at Γ, in periodic amorphous cells with no surface, which a learned potential quenched or annealed and DFT relaxed. The learned potential PET-MAD searched the bonds, and r²SCAN+rVV10 repeated a few. The other methods are single points at its structures. A molecule H–Y splits across a bond M–X, to give M–Y and X–H. It reacts, with no second one to help it, and energies have no zero-point term. A top is a path's highest saddle, and its barrier counts from the lowest minimum found before it, inside the film. A lowest value is among the few bonds that DFT repeated, and a typical one is a mean over about three near the potential's median. Energies over the free gas include the strain of making room in a cell of fixed volume, which a surface would spare, and which can outweigh the bonds' own energies in a dense film or for a large molecule. At a metal, Y usually ends among several cations, of which M is only one and needn't be the nearest, so a film's different bonds can give much the same products. In a silicate X may have no second Si, so that the reaction there cuts no bridge between two Si. These reactions missed our thin check against measurements: the lowest energies of reaction were about 1.1 eV (530%) too low, the measured ones lay between our lowest and typical ones, and one of three orders was wrong. In small molecules all four functionals put such tops about 0.2 eV (15%) under CCSD(T)'s, so their agreement doesn't bound the error. A typical value is also unsure by about 0.2 eV (11 to 27%), from the choice of bonds. In films with a metal, a harder search moved values by up to 0.4 eV (about half their size), and a large molecule's typical ones by far more."], "members": [{"member": "Ge–S", "note": "It's over 3 bonds.", "r²SCAN+rVV10": 0.92, "r²SCAN": 0.93, "rev-vdW-DF2": 0.8, "PBE0-D3(BJ)": 1.01}, {"member": "S–S", "note": "It's over 3 bonds. The potential found a path of this reaction's own at only 14 of 26 random bonds. A doubt at one of them: The path's stretches weren't all joined by saddles' own descents, so it may have a further hump.", "r²SCAN+rVV10": 1.58, "r²SCAN": 1.59, "rev-vdW-DF2": 1.35, "PBE0-D3(BJ)": 1.78}], "agreement": {"margin": 0.1, "all methods": {"on_each_member's_sign": {"agree": 2, "disagree": 0}, "on_each_pair's_order": {"agree": 1, "disagree": 0}}, "r²SCAN against r²SCAN+rVV10": {"on_each_member's_sign": {"agree": 2, "disagree": 0}, "on_each_pair's_order": {"agree": 1, "disagree": 0}, "mean_difference": 0.01, "mean_absolute_difference_as_percent_of_the_mean_size": 0.8, "mean_absolute_difference_in_changes_between_members_as_percent_of_their_mean_size": 0.0}, "rev-vdW-DF2 against r²SCAN+rVV10": {"on_each_member's_sign": {"agree": 2, "disagree": 0}, "on_each_pair's_order": {"agree": 1, "disagree": 0}, "mean_difference": -0.175, "mean_absolute_difference_as_percent_of_the_mean_size": 14.0, "mean_absolute_difference_in_changes_between_members_as_percent_of_their_mean_size": 16.7}, "PBE0-D3(BJ) against r²SCAN+rVV10": {"on_each_member's_sign": {"agree": 2, "disagree": 0}, "on_each_pair's_order": {"agree": 1, "disagree": 0}, "mean_difference": 0.145, "mean_absolute_difference_as_percent_of_the_mean_size": 11.6, "mean_absolute_difference_in_changes_between_members_as_percent_of_their_mean_size": 16.7}}}, {"quantity": "a typical energy of reaction, in eV", "methods_and_checks": ["Plane-wave PAW DFT in VASP 6.6.1, at Γ, in periodic amorphous cells with no surface, which a learned potential quenched or annealed and DFT relaxed. The learned potential PET-MAD searched the bonds, and r²SCAN+rVV10 repeated a few. The other methods are single points at its structures. A molecule H–Y splits across a bond M–X, to give M–Y and X–H. It reacts, with no second one to help it, and energies have no zero-point term. A top is a path's highest saddle, and its barrier counts from the lowest minimum found before it, inside the film. A lowest value is among the few bonds that DFT repeated, and a typical one is a mean over about three near the potential's median. Energies over the free gas include the strain of making room in a cell of fixed volume, which a surface would spare, and which can outweigh the bonds' own energies in a dense film or for a large molecule. At a metal, Y usually ends among several cations, of which M is only one and needn't be the nearest, so a film's different bonds can give much the same products. In a silicate X may have no second Si, so that the reaction there cuts no bridge between two Si. These reactions missed our thin check against measurements: the lowest energies of reaction were about 1.1 eV (530%) too low, the measured ones lay between our lowest and typical ones, and one of three orders was wrong. In small molecules all four functionals put such tops about 0.2 eV (15%) under CCSD(T)'s, so their agreement doesn't bound the error. A typical value is also unsure by about 0.2 eV (11 to 27%), from the choice of bonds. In films with a metal, a harder search moved values by up to 0.4 eV (about half their size), and a large molecule's typical ones by far more."], "members": [{"member": "Ge–S", "note": "It's over 3 bonds.", "r²SCAN+rVV10": -0.06, "r²SCAN": 0.26, "rev-vdW-DF2": -0.1, "PBE0-D3(BJ)": -0.11}, {"member": "S–S", "note": "It's over 3 bonds. The potential found a path of this reaction's own at only 14 of 26 random bonds.", "r²SCAN+rVV10": 0.37, "r²SCAN": 0.66, "rev-vdW-DF2": 0.26, "PBE0-D3(BJ)": 0.35}], "agreement": {"margin": 0.1, "all methods": {"on_each_member's_sign": {"agree": 1, "disagree": 1}, "on_each_pair's_order": {"agree": 1, "disagree": 0}}, "r²SCAN against r²SCAN+rVV10": {"on_each_member's_sign": {"agree": 1, "disagree": 0, "too_close_to_tell": 1}, "on_each_pair's_order": {"agree": 1, "disagree": 0}, "mean_difference": 0.305, "mean_absolute_difference_as_percent_of_the_mean_size": 141.9, "mean_absolute_difference_in_changes_between_members_as_percent_of_their_mean_size": 7.0}, "rev-vdW-DF2 against r²SCAN+rVV10": {"on_each_member's_sign": {"agree": 1, "disagree": 0, "too_close_to_tell": 1}, "on_each_pair's_order": {"agree": 1, "disagree": 0}, "mean_difference": -0.075, "mean_absolute_difference_as_percent_of_the_mean_size": 34.9, "mean_absolute_difference_in_changes_between_members_as_percent_of_their_mean_size": 16.3}, "PBE0-D3(BJ) against r²SCAN+rVV10": {"on_each_member's_sign": {"agree": 1, "disagree": 0, "too_close_to_tell": 1}, "on_each_pair's_order": {"agree": 1, "disagree": 0}, "mean_difference": -0.035, "mean_absolute_difference_as_percent_of_the_mean_size": 16.3, "mean_absolute_difference_in_changes_between_members_as_percent_of_their_mean_size": 7.0}}}]}